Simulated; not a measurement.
{"material": "amorphous SiO₂/largely crystalline HfO₂ with an oxide layer of 75% B and 25% Sm", "family": "dipole layers between amorphous silica and largely crystalline hafnia", "design": {"dopant": "Sm", "codopant": "B", "share": 75}, "added_cations_1e14_per_cm2": {"B": 5.44, "Sm": 1.81}, "method": "Learned potentials made this structure. NEP89 quenched the two films, and PET-MAD relaxed them, and then, with every mass set to 25 u, melted the middle of the stack at 5000 K, held it at 3200 K for 4.5 ps, cooled it to 1400 K in 9 ps and then to 100 K, and relaxed it. r²SCAN in our DFT code at 500 eV (PAW, Γ point, dipole correction) then relaxed it for up to 12 steps, towards 0.12 eV/Å. Atoms tagged 0 stayed where the potentials put them, and those tagged 2 moved as one body. The undoped stacks' and crystalline oxides' values were calculated beforehand in our DFT code, with the same PAW files. A threshold shift is the vacuum step of a blank, which is the same stack with a layer of HfO₂, less this stack's. The learned potential is poor for open 4f shells, so it melted Y in place of Sm, and only the DFT relaxation tells the two apart. There Sm is trivalent, with its 4f electrons held in the core, so their levels are left out of the gap.", "check_against_measurements": "This method missed its check: for six elements, differences between mean shifts were 0.32 V off, where 0.25 was allowed and predicting no change gives 0.44. That supports a large change's direction, and not its size. The other quantities are unchecked. No measured shift was compared for B. No measured shift was compared for Sm.", "limits": "There is no silicon channel, gate metal or fixed charge, and the layer was put at the interface by hand. The potentials have no explicit long-range electrostatics. PET-MAD's energies favour large dipoles more than r²SCAN's do, so it probably exaggerates differences between layers. The slab's free faces can set its gap. The melt's height is fixed by an assumed volume for each oxide, which the added thickness mostly repeats.", "note": "This is one small glass. Its step scatters from glass to glass by 0.6 to 1.2 V, depending on the layer, so only the mean of many is a prediction. A state's shares are as our DFT code divides it among the atoms, and another division would give other shares.", "caution": "Some of these results are doubtful; see the notes after them.", "zero_of_the_shifts": "The blank only adds HfO₂ to HfO₂, which should shift nothing, yet its vacuum step lies 0.26 ± 0.05 V from that of the stack with no layer, for an unknown cause. So the zero of these shifts is unsure by about that much, and those from the blank were mostly more negative than the measured ones. This layer's mean shift is negative from the blank and positive from the stack with no layer, so the calculation doesn't show which way it moves a threshold.", "threshold_shift_of_all_cells_V": {"mean": -0.208, "standard_error": 0.078, "cells": 127, "mean_from_the_stack_with_no_layer": 0.052}, "r2SCAN": {"vacuum_step_hafnia_less_silica_eV": -1.295, "slab_gap_eV": 4.39, "highest_filled_state_shares": {"O": 0.94, "Si": 0.0, "Hf": 0.01, "Sm": 0.01, "B": 0.03}, "lowest_empty_state_shares": {"O": 0.39, "Si": 0.0, "Hf": 0.61, "Sm": 0.0, "B": 0.0}, "threshold_shift_V": -0.119, "largest_force_left_eV_per_angstrom": 0.105, "dopants": {"B": {"effective_coordination_number": 2.94, "oxygen_bond_angstrom": 1.373, "share_of_its_oxygens_on_Si": 0.29, "share_of_its_oxygens_on_Hf": 0.53}, "Sm": {"effective_coordination_number": 5.97, "oxygen_bond_angstrom": 2.353, "share_of_its_oxygens_on_Si": 0.15, "share_of_its_oxygens_on_Hf": 0.77}}, "Si_O_Si_bridges": 44, "oxygens_on_one_Si": 8, "O_O_bonds": 0}, "structure_from_the_learned_potentials": {"cell_angstrom": [10.5, 10.5, 29.0], "elements": "O O O O O Si Si O Si Si Si O Si Si O O O Si O Si Si O O Si Si Si O O O O O Si O O O O O O O O Si O O O Si O O O O O O O O Si O O O Si Si O Si Si Si O Si O Si O O O O O Hf O O O Hf O Hf O O O O O O O Hf O O O Hf Hf O O O O Hf O O O O O O Hf Hf O Hf O Hf O O Hf O O Hf Hf O O Hf O Hf O Hf O Hf O Hf O O Hf O Hf O O Hf O O O O O O O Hf Hf Sm B O O O O O B O O O O O B B O Sm B B O", "tags": "10101100000011110010110100110001001100111010000101011100101101001011011021122222121211221221222121211111111222211122211221121112221212122121121111111111111111111111", "positions_angstrom": [[9.879, 7.129, 10.328], [6.463, 9.793, 5.352], [8.467, 6.229, 12.27], [7.145, 3.904, 5.733], [6.368, 4.86, 12.632], [9.32, 0.735, 9.103], [5.062, 9.721, 6.19], [4.737, 3.018, 6.276], [2.286, 0.317, 6.27], [1.471, 7.931, 7.539], [6.609, 5.971, 8.625], [3.157, 4.156, 8.006], [3.237, 6.624, 11.071], [9.681, 5.828, 11.281], [1.297, 8.282, 9.138], [4.127, 7.88, 10.521], [5.326, 6.929, 8.251], [5.747, 4.28, 6.468], [2.519, 7.247, 12.368], [3.699, 2.698, 7.466], [0.154, 8.552, 10.262], [5.06, 3.059, 11.206], [3.79, 0.089, 5.634], [4.898, 4.237, 12.334], [8.681, 3.822, 6.301], [6.807, 9.943, 8.619], [9.794, 9.864, 9.831], [3.824, 0.819, 10.942], [4.597, 8.189, 6.08], [6.177, 4.528, 8.019], [0.676, 4.201, 8.645], [4.015, 2.278, 10.24], [8.748, 3.639, 7.921], [8.982, 10.395, 5.413], [0.417, 5.306, 12.187], [6.786, 5.942, 10.21], [1.889, 9.407, 6.982], [8.011, 6.479, 7.905], [9.804, 2.11, 9.816], [7.679, 0.736, 9.085], [2.167, 4.378, 9.268], [4.516, 2.015, 8.685], [4.184, 5.461, 11.582], [9.978, 0.842, 7.629], [9.97, 1.032, 6.013], [5.452, 10.163, 7.729], [8.366, 7.775, 5.59], [5.058, 9.783, 12.268], [2.732, 6.909, 7.287], [0.621, 8.851, 11.796], [0.962, 0.732, 5.406], [1.85, 9.223, 14.091], [4.163, 1.128, 13.346], [1.33, 8.106, 13.064], [9.45, 2.54, 5.654], [2.49, 1.681, 7.143], [6.215, 7.563, 12.137], [7.912, 9.303, 5.931], [5.433, 8.595, 11.159], [6.385, 9.155, 9.975], [9.066, 6.73, 6.645], [6.928, 6.134, 11.82], [4.341, 6.862, 6.941], [4.889, 5.607, 6.036], [2.185, 10.089, 15.437], [9.337, 5.275, 5.963], [9.75, 3.614, 9.188], [4.149, 3.846, 13.681], [0.046, 7.358, 6.975], [2.323, 5.849, 9.954], [9.232, 4.589, 10.351], [7.828, 9.237, 7.565], [9.577, 9.402, 22.108], [3.885, 5.849, 19.808], [4.269, 2.449, 19.84], [0.19, 0.652, 21.828], [6.909, 7.652, 23.199], [5.757, 2.402, 23.638], [4.318, 2.4, 22.118], [2.949, 9.394, 23.581], [8.715, 8.02, 17.666], [0.505, 5.903, 23.644], [0.08, 6.235, 16.822], [5.758, 5.906, 23.638], [8.886, 4.232, 17.599], [9.502, 2.414, 20.004], [6.909, 4.153, 23.204], [2.948, 5.897, 23.592], [3.863, 9.336, 19.886], [0.191, 4.151, 21.831], [9.574, 2.403, 22.111], [2.885, 7.586, 19.497], [2.912, 0.651, 21.633], [5.438, 4.15, 21.822], [2.949, 2.393, 23.597], [8.982, 9.385, 20.041], [9.576, 5.903, 22.107], [1.348, 10.232, 18.791], [0.505, 2.4, 23.648], [8.698, 4.786, 15.347], [6.261, 8.047, 18.926], [1.79, 2.436, 19.113], [1.083, 4.674, 14.404], [5.624, 2.196, 17.962], [8.719, 6.712, 16.062], [4.017, 7.535, 17.794], [2.836, 0.841, 19.543], [5.439, 7.649, 21.813], [4.32, 5.898, 22.118], [2.915, 7.638, 21.632], [8.196, 2.406, 23.576], [8.14, 7.542, 19.531], [9.681, 0.188, 17.808], [4.268, 0.655, 18.111], [1.657, 7.648, 23.217], [1.656, 4.147, 23.224], [8.165, 4.152, 21.619], [5.052, 1.799, 15.918], [5.58, 6.098, 18.156], [8.165, 0.656, 21.619], [6.906, 0.653, 23.201], [6.96, 5.634, 19.497], [3.474, 2.623, 15.084], [8.196, 9.403, 23.569], [2.992, 3.948, 18.834], [2.71, 3.496, 16.723], [8.435, 0.774, 19.455], [2.913, 4.14, 21.64], [0.506, 9.4, 23.645], [4.322, 9.399, 22.11], [6.293, 9.144, 16.231], [1.658, 0.648, 23.219], [9.564, 2.263, 15.726], [0.193, 7.653, 21.823], [8.407, 4.158, 19.549], [5.758, 9.402, 23.631], [8.197, 5.906, 23.571], [6.938, 0.243, 18.128], [8.167, 7.65, 21.616], [7.126, 2.539, 19.229], [6.859, 6.219, 16.702], [5.436, 0.652, 21.816], [8.245, 9.699, 16.501], [5.068, 9.307, 17.793], [5.51, 10.483, 14.686], [0.692, 5.593, 13.526], [1.118, 7.439, 18.66], [3.716, 9.685, 15.902], [4.943, 4.132, 17.918], [7.694, 0.784, 15.259], [9.413, 5.939, 19.985], [4.281, 0.473, 12.181], [7.37, 2.938, 16.278], [1.391, 5.11, 18.373], [0.498, 6.954, 13.88], [2.613, 3.142, 10.251], [8.662, 8.408, 15.099], [0.522, 10.24, 17.722], [8.26, 4.027, 16.379], [2.125, 1.18, 15.135], [0.471, 3.941, 16.308], [0.821, 6.302, 17.969], [8.272, 1.976, 15.684], [0.947, 9.796, 16.489]]}, "structure_after_r2SCAN": {"cell_angstrom": [10.5, 10.5, 29.0], "elements": "O O O O O Si Si O Si Si Si O Si Si O O O Si O Si Si O O Si Si Si O O O O O Si O O O O O O O O Si O O O Si O O O O O O O O Si O O O Si Si O Si Si Si O Si O Si O O O O O Hf O O O Hf O Hf O O O O O O O Hf O O O Hf Hf O O O O Hf O O O O O O Hf Hf O Hf O Hf O O Hf O O Hf Hf O O Hf O Hf O Hf O Hf O Hf O O Hf O Hf O O Hf O O O O O O O Hf Hf Sm B O O O O O B O O O O O B B O Sm B B O", "tags": "10101100000011110010110100110001001100111010000101011100101101001011011021122222121211221221222121211111111222211122211221121112221212122121121111111111111111111111", "positions_angstrom": [[9.823, 7.118, 10.26], [6.463, 9.793, 5.352], [8.472, 6.228, 12.257], [7.145, 3.904, 5.733], [6.377, 4.832, 12.589], [9.33, 0.731, 9.109], [5.062, 9.721, 6.19], [4.737, 3.018, 6.276], [2.286, 0.317, 6.27], [1.471, 7.931, 7.539], [6.609, 5.971, 8.625], [3.157, 4.156, 8.006], [3.261, 6.559, 11.018], [9.655, 5.822, 11.226], [1.296, 8.274, 9.128], [4.11, 7.832, 10.451], [5.326, 6.929, 8.251], [5.747, 4.28, 6.468], [2.589, 7.123, 12.36], [3.699, 2.698, 7.466], [0.14, 8.52, 10.235], [5.09, 2.946, 11.183], [3.79, 0.089, 5.634], [4.927, 4.186, 12.245], [8.681, 3.822, 6.301], [6.807, 9.943, 8.619], [9.812, 9.867, 9.846], [3.696, 0.768, 10.818], [4.597, 8.189, 6.08], [6.177, 4.528, 8.019], [0.676, 4.201, 8.645], [3.985, 2.25, 10.217], [8.748, 3.639, 7.921], [8.982, 10.395, 5.413], [0.423, 5.274, 12.063], [6.8, 5.956, 10.201], [1.889, 9.407, 6.982], [8.011, 6.479, 7.905], [9.818, 2.108, 9.815], [7.686, 0.726, 9.099], [2.163, 4.368, 9.26], [4.516, 2.015, 8.685], [4.25, 5.378, 11.404], [9.978, 0.842, 7.629], [9.97, 1.032, 6.013], [5.452, 10.163, 7.729], [8.366, 7.775, 5.59], [4.961, 9.748, 12.13], [2.732, 6.909, 7.287], [0.652, 8.715, 11.759], [0.962, 0.732, 5.406], [1.881, 9.141, 13.969], [3.96, 1.039, 13.211], [1.367, 7.969, 13.016], [9.45, 2.54, 5.654], [2.49, 1.681, 7.143], [6.183, 7.548, 12.115], [7.912, 9.303, 5.931], [5.408, 8.543, 11.087], [6.402, 9.113, 9.952], [9.066, 6.73, 6.645], [6.931, 6.126, 11.808], [4.341, 6.862, 6.941], [4.889, 5.607, 6.036], [2.156, 9.978, 15.337], [9.337, 5.275, 5.963], [9.749, 3.607, 9.182], [4.138, 3.81, 13.562], [0.046, 7.358, 6.975], [2.292, 5.844, 9.921], [9.178, 4.582, 10.317], [7.828, 9.237, 7.565], [9.507, 9.23, 21.854], [3.888, 5.692, 19.597], [4.209, 2.298, 19.641], [0.12, 0.481, 21.574], [6.839, 7.48, 22.945], [5.688, 2.23, 23.384], [4.248, 2.229, 21.864], [2.879, 9.222, 23.326], [8.696, 7.818, 17.406], [0.435, 5.731, 23.39], [0.043, 6.013, 16.642], [5.688, 5.734, 23.384], [8.831, 4.031, 17.348], [9.46, 2.239, 19.748], [6.84, 3.981, 22.95], [2.878, 5.725, 23.338], [3.816, 9.158, 19.628], [0.121, 3.979, 21.577], [9.505, 2.231, 21.857], [2.853, 7.398, 19.242], [2.842, 0.479, 21.379], [5.368, 3.979, 21.568], [2.879, 2.221, 23.343], [8.931, 9.213, 19.79], [9.506, 5.731, 21.853], [1.287, 10.078, 18.606], [0.436, 2.228, 23.394], [8.704, 4.578, 15.087], [6.249, 7.874, 18.688], [1.774, 2.291, 18.785], [1.139, 4.468, 14.212], [5.61, 2.037, 17.713], [8.722, 6.515, 15.797], [3.998, 7.361, 17.557], [2.788, 0.695, 19.292], [5.369, 7.477, 21.559], [4.251, 5.727, 21.864], [2.845, 7.467, 21.378], [8.127, 2.234, 23.322], [8.121, 7.364, 19.279], [9.631, -0.001, 17.594], [4.259, 0.516, 17.911], [1.588, 7.476, 22.963], [1.586, 3.976, 22.97], [8.095, 3.98, 21.365], [5.024, 1.679, 15.687], [5.573, 5.95, 17.872], [8.095, 0.485, 21.365], [6.836, 0.481, 22.947], [6.948, 5.475, 19.214], [3.446, 2.503, 14.883], [8.127, 9.231, 23.315], [3.024, 3.808, 18.638], [2.797, 3.404, 16.533], [8.383, 0.607, 19.213], [2.843, 3.968, 21.386], [0.437, 9.228, 23.391], [4.252, 9.227, 21.856], [6.271, 8.945, 16.042], [1.588, 0.477, 22.965], [9.539, 2.009, 15.501], [0.124, 7.481, 21.569], [8.36, 3.986, 19.298], [5.688, 9.23, 23.377], [8.127, 5.734, 23.317], [6.903, 0.097, 17.879], [8.098, 7.478, 21.362], [7.08, 2.38, 19.008], [6.854, 6.054, 16.423], [5.366, 0.481, 21.562], [8.225, 9.49, 16.273], [5.036, 9.153, 17.598], [5.502, 10.311, 14.457], [0.739, 5.455, 13.416], [1.07, 7.318, 18.416], [3.679, 9.558, 15.792], [4.977, 3.978, 17.73], [7.664, 0.577, 15.021], [9.386, 5.759, 19.73], [4.13, 0.403, 12.051], [7.347, 2.747, 16.004], [1.437, 5.003, 18.207], [0.563, 6.804, 13.841], [2.612, 3.149, 10.256], [8.641, 8.225, 14.85], [0.461, 10.05, 17.541], [8.239, 3.827, 16.113], [2.054, 1.08, 15.127], [0.49, 3.673, 16.173], [0.8, 6.149, 17.77], [8.243, 1.764, 15.444], [0.902, 9.583, 16.323]]}, "notes_on_the_results": {"known_limit": "Where our DFT code holds a lanthanide's 4f shell in the core, it uses pslibrary's PAW files with an added f projector. That projector was set by agreement with VASP, so a repeat in VASP isn't wholly independent. "}, "run_times": ["melt and quench of 2 cells with the learned potential PET-MAD, 64 runs (164 atoms): 2,184 to 7,458 s each on 4 vCPUs (AMD EPYC, Intel Xeon).", "r²SCAN relaxation in our DFT code, 128 runs (164 atoms): 127 to 865 s each on 16 vCPUs (AMD EPYC, Intel Xeon).", "HSE06 single point in our DFT code, 4 runs (164 atoms): 640 to 742 s each on 16 vCPUs (AMD EPYC, Intel Xeon)."]}